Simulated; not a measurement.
{"formula": "TbOCl", "space_group": "P4/nmm", "property": "Seebeck coefficient against doping and temperature", "of": {"carriers": "holes"}, "method": {"name": "Boltzmann equation at a constant relaxation time, on r²SCAN's bands with spin–orbit coupling", "program": "VASP 6.6.1 and BoltzTraP2 26.3.1", "known_error": "In our only tests with gaps over 1 eV in r²SCAN, on three oxides and TiCoSb, whose gaps reach 2.2 eV, it fell short of all 14 measured coefficients, typically by a third."}, "notes": ["The bands are VASP's, with its own PAW files, since our DFT code can't give spin–orbit coupling with the PAW files that we made to hold 4f in the core. So their gap without the coupling can differ from the ground state's.", "BoltzTraP2 interpolated the bands from 177 k-points that symmetry leaves distinct, and misses further points near the edges by about 2 meV.", "Each mass is that of one parabolic band with as many holes and the same conductivity or Seebeck coefficient.", "The values without an axis are for grains of all orientations side by side.", "While one sign of carrier conducts, the coefficient depends on how the relaxation time changes with energy, and not on its length. The second set of values has scattering in proportion to the density of states, which in doped crystals missed measurements by more, nearly always falling short, and sometimes had the wrong sign.", "Doping only moves the Fermi level in the static crystal's bands, which is crude at 10²¹ per cm³. Phonon drag and polarons are left out, and whether the crystal can be so doped or so heated isn't calculated.", "The remaining notes are on the crystal's structure and ground state.", "Tb is calculated as trivalent, with its 4f electrons held in the core, so their moment and levels are left out. Its PAW file is pslibrary's, regenerated with an added f projector that was set by agreement with VASP.", "Tb's filled 4f level can really lie above the anions' bands, and narrow the gap greatly.", "The gap in r²SCAN is usually too narrow, unless a real 4f level lies inside it."], "caution": "Some of these results are doubtful; see the notes after them.", "structure": {"origin_choice": 2, "cell": {"a": 3.903, "c": 6.687}, "sites": [["Tb", "2c", 0.25, 0.25, 0.1687], ["O", "2a", 0.75, 0.25, 0], ["Cl", "2c", 0.25, 0.25, 0.6293]], "relaxed_in": "r²SCAN", "starting_structure": "a calculated one from the Open Quantum Materials Database"}, "values": {"net_doping_per_cm3": [1e+18, 1e+19, 1e+20, 1e+21], "seebeck_coefficient_microvolt_per_K": {"300 K": [626, 431, 258, 137], "600 K": [792, 594, 399, 222], "900 K": [855, 657, 460, 268]}, "seebeck_coefficient_with_scattering_by_density_of_states_microvolt_per_K": {"300 K": [482, 288, 118, 34], "600 K": [646, 449, 258, 114], "900 K": [743, 545, 350, 179]}, "seebeck_coefficient_by_axis_microvolt_per_K": {"a": {"300 K": [629, 434, 262, 143], "600 K": [796, 598, 403, 224], "900 K": [854, 656, 458, 266]}, "c": {"300 K": [614, 418, 238, 102], "600 K": [767, 569, 375, 206], "900 K": [861, 662, 466, 281]}}, "conductivity_over_relaxation_time_1e18_per_ohm_m_s": {"300 K": [0.016, 0.15, 1.4, 12], "600 K": [0.011, 0.11, 1.1, 11], "900 K": [0.01, 0.1, 0.99, 9.6]}, "conductivity_over_relaxation_time_by_axis_1e18_per_ohm_m_s": {"a": {"300 K": [0.019, 0.19, 1.8, 15], "600 K": [0.015, 0.15, 1.5, 14], "900 K": [0.013, 0.13, 1.3, 12]}, "c": {"300 K": [0.0082, 0.082, 0.76, 5.3], "600 K": [0.005, 0.05, 0.48, 4.1], "900 K": [0.0041, 0.041, 0.41, 3.8]}}, "fermi_level_below_the_valence_band_top_eV": {"300 K": [-0.11, -0.05, 0.02, 0.11], "600 K": [-0.31, -0.19, -0.07, 0.06], "900 K": [-0.54, -0.36, -0.18, 0.01]}, "conductivity_mass_in_electron_masses": {"300 K": [1.8, 1.8, 1.9, 2.4], "600 K": [2.5, 2.5, 2.5, 2.7], "900 K": [2.8, 2.8, 2.8, 2.9]}, "seebeck_mass_in_electron_masses": {"300 K": [2.8, 2.9, 3.4, 5.4], "600 K": [5.0, 5.1, 5.2, 5.8], "900 K": [5.5, 5.5, 5.5, 5.6]}, "highest_power_factor_over_relaxation_time_1e10_W_per_m_K2_s": {"300 K": 22, "600 K": 52, "900 K": 69}, "doping_at_that_power_factor_per_cm3": {"300 K": 1e+21, "600 K": 1e+21, "900 K": 1e+21}, "seebeck_coefficient_at_that_power_factor_microvolt_per_K": {"300 K": 137, "600 K": 222, "900 K": 268}, "gap_of_these_bands_eV": 5.51}, "ground_state": {"method": "r²SCAN", "program": "our DFT code", "energy_above_hull_meV_per_atom": 0, "magnetic_order_without_4f_moments": "none"}, "notes_on_the_results": {"notes": ["The bands have a gap of 5.51 eV, against a gap of 5.58 eV without spin–orbit coupling. The 4f electrons of Tb are held in the core. That leaves out their moments, which would scatter the carriers, and their levels, which may lie in the gap and trap them.", "Within 0.3 eV of their top, the valence bands have maxima at Γ (one valley), at Γ (one valley, 0.11 eV lower) and at a point near k = (0.26, 0, 0.5) (4 valleys, 0.22 eV lower). Here k is in the reciprocal axes of the conventional cell. Valleys with a barrier of under 15 meV between them count as one.", "The highest power factor is sought among the dopings of 10¹⁷ to 10²¹ per cm³ that give the coefficient the carriers' own sign, and leave the Fermi level within 0.5 eV of the gap. At 300, 600 and 900 K it is still rising at one of those limits."]}, "run_times": {"this_property": ["VASP, r²SCAN single point, 2 runs (6 atoms): 18 s (75 k-points, light settings) and 34 s (192 k-points) on 4 vCPUs (Intel Xeon).", "VASP, r²SCAN single point with band energies (6 atoms, 96 k-points, bands at 81 k-points): 99 s on 4 vCPUs (Intel Xeon).", "VASP, r²SCAN+SOC single point with band energies, 3 runs (6 atoms, 96 k-points): from 5.7 min (bands at 37 k-points) to 12 min (bands at 122 k-points) on 4 vCPUs (Intel Xeon), summing to 25 min.", "BoltzTraP2, band interpolation and Boltzmann transport (6 atoms, 9 bands, 177 irreducible k-points): 5 s on 4 vCPUs (AMD EPYC).", "BoltzTraP2, band interpolation and search for valleys (6 atoms, 9 bands, 177 irreducible k-points): 2 s on 4 vCPUs (AMD EPYC).", "Together these used 1.8 vCPU-hours."]}}